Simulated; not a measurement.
{"formula": "Zr6PdZn", "space_group": "I4/mmm", "property": "electric field gradients and quadrupole couplings", "method": {"name": "r²SCAN", "program": "our DFT code", "known_error": "In our tests on 74 crystals, 83 quadrupole couplings of various elements lay typically 10% from the measured ones, and within 25% four times in five, though small ones can be far off."}, "notes": ["The gradients are for atoms at rest. Vzz is the tensor's principal value of largest size. A coupling is the size of eQVzz/h, for the isotope's tabulated quadrupole moment Q (Stone, IAEA, INDC(NDS)-0833, 2021). A site's number counts its element's sites in the structure's order.", "The gradient at Pd is what is left of large parts that cancel. In our repeats of gradients over 0.3 × 10²¹ V/m² that passed our other checks, our DFT code's and VASP's sizes differed by over a quarter at 3 of 36 sites of Pd and 12 of 55 of Pt."], "caution": "Some of these results are doubtful; see the notes after them.", "structure": {"cell": {"a": 4.512, "c": 16.43}, "sites": [["Zr", "4e", 0, 0, 0.2501], ["Zr", "8g", 0, 0.5, 0.1136], ["Pd", "2a", 0, 0, 0], ["Zn", "2b", 0, 0, 0.5]], "relaxed_in": "r²SCAN", "starting_structure": "a calculated one from the Alexandria database"}, "values": {"sites": {"Zr1": {"Vzz_1e21_V_per_m2": -2.78, "asymmetry": 0.0, "isotope": "91Zr", "quadrupole_coupling_size_MHz": 11.9, "highest_NQR_line_MHz": 3.56}, "Zr2": {"Vzz_1e21_V_per_m2": -0.31, "asymmetry": 0.81, "isotope": "91Zr", "quadrupole_coupling_size_MHz": 1.32, "highest_NQR_line_MHz": 0.359}, "Pd": {"Vzz_1e21_V_per_m2": -1.8, "asymmetry": 0.0, "isotope": "105Pd", "quadrupole_coupling_size_MHz": 28.7, "highest_NQR_line_MHz": 8.62}, "Zn": {"Vzz_1e21_V_per_m2": -4.19, "asymmetry": 0.0, "Vzz_axis": "along c", "isotope": "67Zn", "quadrupole_coupling_size_MHz": 12.4, "highest_NQR_line_MHz": 3.71}}}, "ground_state": {"method": "r²SCAN", "program": "our DFT code", "energy_above_hull_meV_per_atom": 31, "magnetic_order": "none"}, "notes_on_the_results": {"notes": ["At Zr1, Zr2 and Pd, a coarser mesh of k-points may change the gradient by up to a quarter, or by 0.04 × 10²¹ V/m² where it is small.", "Where the asymmetry is near 1, Vzz's sign and axis say little."]}, "run_times": {"this_property": ["Our DFT code, r²SCAN single point with electric field gradients (8 atoms, 2,352 k-points): 10 s on 16 vCPUs (AMD EPYC).", "Our DFT code, r²SCAN single point with electric field gradients (8 atoms, 1,125 k-points): 21 s on 4 vCPUs (AMD EPYC).", "Together these used 4.1 vCPU-minutes."]}}